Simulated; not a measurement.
{"formula": "ScAu6In", "space_group": "C2/m", "property": "Mössbauer parameters", "of": {"nucleus": "197Au"}, "method": {"name": "r²SCAN", "program": "dft", "known_error": "Those of linear gold(I) were 11 to 38% too small, and those of square-planar gold(III) up to 1.9 mm/s off, most of all where the measured one is near zero."}, "notes": ["Spin–orbit coupling is left out, which can move the gradients at and beside Au and In. In our tests it moved some heavy elements' by next to nothing, and Bi's in Bi₂Se₃ by over half."], "values": {"sites": {"Au1": {"isomer_shift_mm_per_s": null, "quadrupole_splitting_mm_per_s": 0.51, "Vzz_1e21_V_per_m2": 4.81, "asymmetry": 0.06, "Vzz_axis": "along its bonds to Au and Sc"}, "Au2": {"isomer_shift_mm_per_s": null, "quadrupole_splitting_mm_per_s": -0.32, "Vzz_1e21_V_per_m2": -2.98, "asymmetry": 0.03, "Vzz_axis": "along c"}, "Au3": {"isomer_shift_mm_per_s": null, "quadrupole_splitting_mm_per_s": -1.08, "Vzz_1e21_V_per_m2": -9.89, "asymmetry": 0.39, "Vzz_axis": "at 49° to its shortest bond (to Au)"}}}, "structure": {"cell": {"a": 9.339, "b": 4.173, "c": 8.264, "beta": 115.55}, "sites": [["Sc", "2a", 0, 0, 0], ["Au", "4i", 0.242, 0, 0.3677], ["Au", "4i", 0.2576, 0, 0.8816], ["Au", "4i", 0.4975, 0, 0.2482], ["In", "2c", 0, 0, 0.5]], "relaxed_in": "r²SCAN", "starting_structure": "a calculated one from the Alexandria database"}, "ground_state": {"method": "r²SCAN", "program": "dft", "energy_above_hull_meV_per_atom": 29, "magnetic_order": "none"}, "notes_on_the_results": {"notes": ["The parameters are for atoms at rest. Velocities are for the γ ray of 77.3 keV. The splitting has the sign of eQVzz, for the ground level's tabulated quadrupole moment Q of +547 mb (Stone, IAEA, INDC(NDS)-0833, 2021). A site's number counts its element's sites in the structure's order.", "At Au1 the isomer shift comes out as +0.98 mm/s.", "At Au2 the isomer shift comes out as +1.69 mm/s.", "At Au3 the isomer shift comes out as +1.37 mm/s.", "By Löwdin's projections in the DFT code, Au1's d orbitals hold 9.71 electrons, and dxy + dx²−y² − (dxz + dyz)/2 − dz² is +0.01, with z along the axis of Vzz; Au2's d orbitals hold 9.68 electrons, and dxy + dx²−y² − (dxz + dyz)/2 − dz² is −0.01, with z along the axis of Vzz; Au3's d orbitals hold 9.70 electrons, and dxy + dx²−y² − (dxz + dyz)/2 − dz² is −0.03, with z along the axis of Vzz. These counts move charge from anions to cations, so they compare only between sites with like neighbours, and to about 0.03 electron. A positive imbalance makes Vzz more positive, but uneven p orbitals, which aren't counted, often outweigh it.", "The isomer shift is against a source in Pt, from the density at the nucleus by a straight line that is fitted to the measured shifts of 12 sites. It misses those by nearly a fifth of their range, so the shift isn't given as a value."]}, "run_times": {"this_property": ["r²SCAN single point with electric field gradients (8 atoms, 2,880 k-points): 94 s on 16 vCPUs (Intel Xeon).", "r²SCAN single point with electric field gradients on a coarser k-mesh as a check (8 atoms, 1,344 k-points): 2.4 min on 4 vCPUs (Intel Xeon).", "r²SCAN single point (8 atoms, 576 k-points): 15 s on 16 vCPUs (AMD EPYC).", "Together these used 39 vCPU-minutes."]}}